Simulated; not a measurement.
{"formula": "Na2YbWO4(PO4)", "space_group": "Ibca", "property": "relaxed structure and formation energy", "method": {"name": "r²SCAN", "program": "dft", "known_error": "On oxides and halides in our tests, it missed measured formation enthalpies by 0.07 eV per atom and volumes by 1% on average. Its competing phases and elements may have used any of our builds. Put on one zero, their energies agreed within 0.13 meV per atom in nine of ten, but about one magnetic run in fifty ended in another state."}, "notes": ["The values with spin–orbit coupling rest on a further run, with no atom moved and the spins started along c. All the others leave it out.", "The hull is built from a list of measured and predicted phases of these elements, in the same method. Most of those were relaxed by a learned potential and then loosely by DFT, which in a few left the potential's cell as it was.", "In our tests the cohesive energies of 22 transition metals missed by 0.4 eV per atom on average, and a compound carries its elements' errors in proportion.", "A label such as O1 counts that element's sites, in the structure's order.", "Our list of phases has no other structure of this formula, so none was compared.", "r²SCAN binds trivalent Yb too weakly, by about 0.6 eV for each Yb atom beyond its usual error, and divalent YbCl₂ by 0.4, in our tests against measurement. It also puts Yb's filled 4f levels too high, which narrows the gap of a compound of divalent Yb or closes it.", "Beside the open 4f shell of trivalent Ce, Eu or Yb, the gap in r²SCAN usually opens at the 4f levels, and was 4 to 8 times too narrow in our tests on five oxides.", "With spin–orbit coupling a gap in r²SCAN is usually too narrow, so it needn't be nearer the real one than the gap without.", "r²SCAN can choose the wrong magnetic order, or give one to a crystal that really has none."], "caution": "Some of these results are doubtful; see the notes after them.", "structure": {"cell": {"a": 6.808, "b": 12.021, "c": 17.95}, "sites": [["Na", "16f", 0.0063, 0.0562, 0.1541], ["Yb", "8d", 0.25, 0.3221, 0], ["W", "8e", 0, 0.25, 0.3232], ["P", "8d", 0.25, 0.0689, 0], ["O", "16f", 0.0445, 0.1298, 0.769], ["O", "16f", 0.0737, 0.1488, 0.0075], ["O", "16f", 0.2122, 0.2246, 0.3799], ["O", "16f", 0.2382, 0.0074, 0.5683]], "relaxed_in": "r²SCAN", "before_relaxation": {"source": "a calculated one from the Materials Project", "space_group": "Ibca", "cell": {"a": 6.972, "b": 12.303, "c": 18.332}, "sites": [["Na", "16f", 0.0086, 0.0639, 0.153], ["Yb", "8d", 0.25, 0.32, 0], ["W", "8e", 0, 0.25, 0.3232], ["P", "8d", 0.25, 0.0686, 0], ["O", "16f", 0.0425, 0.1294, 0.7688], ["O", "16f", 0.074, 0.1445, 0.009], ["O", "16f", 0.2117, 0.2254, 0.3793], ["O", "16f", 0.2356, 0.0039, 0.5686]]}}, "values": {"formation_energy_eV_per_atom": -2.664, "energy_above_hull_meV_per_atom": 17, "cohesive_energy_eV_per_atom": 5.61, "band_gap_eV": 1.03, "gap_is_direct": true, "least_direct_gap_eV": 1.03, "density_g_per_cm3": 5.08, "volume_Å3_per_atom": 14.13, "magnetic_order": "ferromagnetic", "kind_of_order_is_decided_in_this_method": false, "net_moment_μB_per_formula_unit": 1.0, "formation_energy_with_spin_orbit_eV_per_atom": -2.669, "band_gap_with_spin_orbit_eV": 0.8, "dimensions_of_bonding": 3, "is_polar": false, "nearest_neighbours_Å": {"P–O": 1.53, "W–O": 1.77, "Yb–O": 2.24, "Na–O": 2.27}, "neighbours": {"Na": "6 O at 2.27 to 2.91 Å [1 more O at 3.31 Å]", "Yb": "8 O (4 at 2.24, 2 at 2.39 and 2 at 2.41 Å)", "W": "4 O (2 at 1.77 and 2 at 1.79 Å) [WO₄ tetrahedron]", "P": "4 O (2 at 1.53 and 2 at 1.54 Å)", "O1": "1 W at 1.77 Å and 2 Na at 2.27 and 2.65 Å", "O2": "1 P at 1.54 Å, 2 Yb at 2.24 and 2.41 Å and 1 Na at 2.89 Å", "O3": "1 W at 1.79 Å, 1 Yb at 2.24 Å and 1 Na at 2.91 Å", "O4": "1 P at 1.53 Å, 2 Na at 2.34 and 2.45 Å and 1 Yb at 2.39 Å"}, "shortest_distances_of_other_pairs_Å": {"Na–P": 3.23, "Na–Yb": 3.58, "Na–Na": 3.66, "Na–W": 3.7, "Yb–W": 3.7, "Yb–Yb": 3.82}, "lowest_mixture_of_other_formulas": [{"formula": "Na2WO4", "space_group": "Fd-3m", "share_of_atoms": 0.538, "formation_energy_eV_per_atom": -2.339, "structure_is_from": "the Materials Project"}, {"formula": "YbPO4", "space_group": "I4_1/amd", "share_of_atoms": 0.462, "formation_energy_eV_per_atom": -3.079, "structure_is_from": "the Materials Project"}], "energy_above_that_mixture_meV_per_atom": 17}, "notes_on_the_results": {"notes": ["DFT reaches this structure both by itself and after a learned potential has taken the relaxation's first steps. No distortion of lower symmetry was looked for, except any that an order of spins or orbitals brings, so the crystal may be unstable against one.", "The lowest orders that were compared lie within 1 meV per magnetic atom of each other, so in this method the crystal would order only below about 10 K, if at all, unless other pairs of spins couple more strongly.", "Through its 6 O, Na shares a face with 1 Yb, edges with 1 Na and 1 P, and corners with 2 Na (Na–O–Na 100°), 2 Yb, 3 W and 1 P. Through its 8 O, Yb shares faces with 2 Na, edges with 2 Yb and 2 P, and corners with 4 Na, 2 W and 2 P. Through its 4 O, W shares corners with 6 Na and 2 Yb. Through its 4 O, P shares edges with 2 Na and 2 Yb, and corners with 2 Na and 2 Yb.", "The formation energy is relative to bcc Na, fcc Yb, bcc W, black P (measured enthalpies usually start from red P or else from white P, which lies higher) and O₂ molecules.", "The relaxed crystal is itself among the listed phases, one from the Materials Project, and the Materials Project or the COD lists a sample in its space group.", "The magnetic order is undecided, since the lowest states are too close to rank with confidence.", "The gap depends on the order: in r²SCAN and on the same k-points, another state, with opposed spins and no net moment, has a gap that is 0.06 eV wider.", "The band gap is direct, at the zone-boundary point k = (0, 0, 1). Both edges of the gap belong to the minority spin. The conduction bands are as low at a point near k = (0.33, 0.33, 0), to within 0.01 eV. Here k is in the reciprocal axes of the conventional cell.", "Its band edges weren't searched for again with spin–orbit coupling, so its gap with that may be too wide."]}, "run_times": {"relaxation_and_ground_state": ["The learned potential PET-MAD, first guess at the structure, which DFT may not use (52 atoms): 17 s on 4 vCPUs (AMD EPYC).", "r²SCAN single point, 20 runs (spin-polarised): from 13 s (52 atoms, 16 k-points, light settings) to 1.8 min (52 atoms, 72 k-points) on 16 vCPUs, summing to 15 min.", "r²SCAN single point (52 atoms, 16 k-points, light settings): 21 s on 4 vCPUs (AMD EPYC).", "r²SCAN relaxation, 2 runs (52 atoms, spin-polarised): 44 s (16 k-points, 6 steps) and 70 s (45 k-points, 9 steps) on 16 vCPUs (AMD EPYC).", "r²SCAN single point with band energies, 3 runs (52 atoms, spin-polarised): from 38 s (12 k-points, bands at 13 k-points) to 88 s (72 k-points, bands at 37 k-points) on 16 vCPUs (AMD EPYC), summing to 3.2 min.", "r²SCAN+SOC single point with band energies (52 atoms, 12 k-points, bands at 13 k-points): 98 s on 16 vCPUs (AMD EPYC).", "Together these used 5.7 vCPU-hours."]}}